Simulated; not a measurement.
{"title": "Sb₂(g) → Sb₂*, on Si(001)-2×1, with its top layer of Ge", "sort": "adsorption of a growth species", "process": "epitaxy on Si from the vapour, or its doping, pretreatment or contamination", "equation": "Sb₂(g) → Sb₂*", "surface": "Si(001)-2×1, with its top layer of Ge: rows of dimers, eight to a cell. It is clean. In the equation, * marks a group on the surface.", "molecules": ["diantimony"], "series": [{"series": "adsorption of a growth species, as the reaction changes (crystal: Si; face: (001)-2×1; cover: none; top layers: with its top layer of Ge)", "what_changes": "the reaction", "here": "Sb₂(g) → Sb₂*"}, {"series": "adsorption of a growth species, as the top layers change (reaction: Sb₂(g) → Sb₂*; crystal: Si; face: (001)-2×1; cover: none)", "what_changes": "the top layers", "here": "with its top layer of Ge"}], "method": {"slab": "The slab has 7 atomic layers, and was built at the bulk's r²SCAN+rVV10 lattice constants. Its lowest two layers are held, as is the underside's ending of H. The top's reconstruction and cover were chosen, and weren't tested against others. For this record DFT relaxed all but the 64 held atoms of the slab's 144 (Ge₁₆Si₉₆H₃₂), in a periodic cell of 15.37 by 15.37 Å at 90° (2.36 nm²) that is 25 Å high.", "dft": "Plane-wave PAW DFT in our DFT code, with a cutoff of 510 eV (around which the plane waves fade out), the single k-point (0.25, 0.25), Gaussian smearing of 0.02 eV and a dipole correction. Each gas is one molecule in a box, at the same cutoff. Structures were converged on r²SCAN+rVV10's own forces, to 0.03 eV/Å unless a doubt says otherwise, by our optimiser, in which a learned potential only chooses the next point. Each energy is then a single point with a search for lower electronic states, magnetic ones included. The values in HSE06-D3(BJ), rev-vdW-DF2 and RPBE are such single points on r²SCAN+rVV10's structures, and not those methods' own minima or saddles. RPBE has no dispersion term, so can put a state that dispersion binds, as it does a large adsorbed molecule, far too high.", "search": "Where a state's sites or forms were searched, that was done with the potential PET-MAD (PET-MAD-S 1.6, learned from r²SCAN without spin), with D3(BJ) added. DFT relaxed the lowest few, and its lowest is given, passing over any that were seen to have split or swapped atoms. A lower form may exist."}, "known_errors": ["This sort of step hasn't been checked against measurements. Where 17 of our saddles' energies from the gas were set against experiments, mostly for small molecules on silicon and metals, r²SCAN+rVV10 was off by 0.38 eV on average (70% of their mean size), and too low in 16. On the same structures the error was 0.30 eV (55%) in rev-vdW-DF2, 0.28 eV (51%) in RPBE.", "On our structures, mostly of non-metals, VASP's single points repeated 133 of r²SCAN+rVV10's barriers to 0.008 eV on average (1% of their mean size), and 159 reaction energies to 0.012 eV (1%). A finer k-mesh moved such values by under 0.01 eV on average (under 1%), and by 0.17 eV at most.", "Energies are electronic ones, extrapolated to no smearing, with no zero-point, thermal or entropy terms and no spin–orbit coupling. They hold for this slab and coverage, and the slab's size wasn't varied for this case."], "values": [{"quantity": "adsorption energy", "definition": "The energy with the molecule in the lowest place that was found, less that of the surface and the molecule apart, so it's negative where it binds. No path from the gas was calculated.", "eV": {"r²SCAN+rVV10": -3.69, "HSE06-D3(BJ)": -3.91, "rev-vdW-DF2": -3.07, "RPBE": -2.34}, "agreement": "The slab's 3 methods with dispersion agree on the sign, and span 0.84 eV, or 23% of r²SCAN+rVV10's value. RPBE, without dispersion, has the same sign as r²SCAN+rVV10."}], "states": {"about": "All of these are r²SCAN+rVV10's, unless a key names another method. An atom's number is its place in the cell, and a bonded neighbour is any atom within about 1.3 times the sum of the covalent radii, which at a saddle can be a mere contact. Bader's charges are left out where their basins were doubtful, and on a slab with covalent bonds between like atoms, where their signs can mislead. Löwdin's are on another scale, and are too positive by the electrons that their orbitals miss, as their mean shows. A slab's gap and edges are those of the whole thin slab at its k-points, surface states and underside included, so they aren't the material's own. Those points omit Γ, so they can overstate even the slab's gap, and serve only to compare states. Where a molecule has no bound empty level, its LUMO is a state of its box. The dipole is the whole cell's, and is positive where its positive end is on top.", "each": [{"state": "the surface", "formula": "Ge₁₆Si₉₆H₃₂", "forms_relaxed_by_dft": 2, "loewdin_charges_e": {"mean of all atoms": 0.04}, "gap_eV": {"r²SCAN+rVV10": 0.88, "HSE06-D3(BJ)": 1.3}, "band_edges_from_the_vacuum_eV": {"r²SCAN+rVV10": {"highest_filled": -5.35, "lowest_empty": -4.47}, "HSE06-D3(BJ)": {"highest_filled": -5.51, "lowest_empty": -4.21}}, "dipole_e_Å": -0.07}, {"state": "Sb₂ in the gas", "formula": "Sb₂", "bonded_neighbours_Å": {"Sb1": "Sb2 2.48", "Sb2": "Sb1 2.48"}, "loewdin_charges_e": {"Sb1": 0.05, "Sb2": 0.05, "mean of all atoms": 0.05}, "homo_lumo_gap_eV": {"r²SCAN+rVV10": 2.58, "HSE06-D3(BJ)": 3.0}}, {"state": "Sb₂ on the surface", "formula": "Ge₁₆Si₉₆Sb₂H₃₂", "forms_relaxed_by_dft": 8, "bonded_neighbours_Å": {"Sb145": "Ge7 2.66, Ge8 2.69, Sb146 2.86", "Sb146": "Ge12 2.66, Ge11 2.69, Sb145 2.86"}, "loewdin_charges_e": {"Sb145": 0.17, "Sb146": 0.17, "mean of all atoms": 0.04}, "gap_eV": {"r²SCAN+rVV10": 0.73, "HSE06-D3(BJ)": 1.09}, "band_edges_from_the_vacuum_eV": {"r²SCAN+rVV10": {"highest_filled": -5.04, "lowest_empty": -4.32}, "HSE06-D3(BJ)": {"highest_filled": -5.17, "lowest_empty": -4.08}}, "dipole_e_Å": 0.08, "positions_Å": "Ge7 8.38 3.89 14.93; Ge8 10.88 3.85 14.92; Ge11 8.33 7.68 14.92; Ge12 10.84 7.64 14.93; Sb145 9.63 4.33 17.25; Sb146 9.59 7.20 17.25"}]}, "run_times": ["relaxations with the learned potential PET-MAD and D3(BJ) (146 atoms): 385 s on 8 vCPUs (AMD EPYC).", "r²SCAN+rVV10 relaxation in our DFT code, with the learned potential PET-MAD choosing the steps, 10 runs (144 to 146 atoms): 66 to 676 s each on 16 vCPUs (AMD EPYC, Intel Xeon).", "r²SCAN+rVV10 single point in our DFT code, with a search for lower electronic states, 10 runs (144 to 146 atoms): 93 to 531 s each on 16 vCPUs (AMD EPYC, AMD EPYC 9755, Intel Xeon).", "rev-vdW-DF2 single point in our DFT code, with a search for lower electronic states, 2 runs (144 to 146 atoms): 80 to 83 s each on 16 vCPUs (AMD EPYC).", "RPBE single point in our DFT code, with a search for lower electronic states, 2 runs (144 to 146 atoms): 61 to 84 s each on 16 vCPUs (AMD EPYC, Intel Xeon).", "HSE06-D3(BJ) single point in our DFT code, with a search for lower electronic states, 2 runs (144 to 146 atoms): 496 to 2,170 s each on 16 vCPUs (AMD EPYC, Intel Xeon).", "r²SCAN+rVV10 relaxation of a molecule in our DFT code, with the learned potential PET-MAD choosing the steps (2 atoms): 13 s on 8 vCPUs (AMD EPYC).", "r²SCAN+rVV10 single point of a molecule in our DFT code, with a search for lower electronic states (2 atoms): 21 s on 8 vCPUs (AMD EPYC).", "rev-vdW-DF2 single point of a molecule in our DFT code, with a search for lower electronic states (2 atoms): 13 s on 8 vCPUs (AMD EPYC).", "RPBE single point of a molecule in our DFT code, with a search for lower electronic states (2 atoms): 8 s on 8 vCPUs (AMD EPYC).", "HSE06-D3(BJ) single point of a molecule in our DFT code, with a search for lower electronic states (2 atoms): 14 s on 8 vCPUs (AMD EPYC).", "ωB97M-V single point of a molecule in our DFT code, with a search for lower electronic states (2 atoms): 98 s on 8 vCPUs (AMD EPYC)."]}